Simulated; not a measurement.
{"series": "Capture at the (+1/0) level of N_Ge in germanium, alone and with a neighbouring defect", "what_changes": "the neighbour", "about": "These values are gathered from the members' own records, and the series may have further members that aren't given here. A pair of members is compared in the methods that have both. The methods disagree on it if two put it in opposite orders, each by more than any stated margin, and it's otherwise too close to tell if one is within that margin. Signs are counted likewise. A percentage is null where the mean size is within the margin. Agreement between methods doesn't show that they're right.", "quantities": [{"quantity": "the level above the valence band, in eV", "methods_and_checks": ["DFT, in supercells of 120 to 224 sites, with the screened hybrid HSE06, r²SCAN with 1/ε∞ of exact exchange (DD-r²SCAN), the middle-range hybrid HISS and plain r²SCAN. Each has its own band edges and its own curves, along the line between the two charges' minima. A small v is a vacancy. HSE06's levels passed their lab check, missing 55 measured ones, mostly in Si, Ge and GaN, by 0.13 eV on average (10% of the gap), while HISS's and r²SCAN's failed it. HSE06's differences within a host missed by 0.14 eV, nearly their own mean size, its only three in oxides were about 0.4 eV too shallow, and no gate oxide or silicon nitride was checked."], "members": [{"member": "N_Ge", "HISS": 0.55, "r²SCAN": 0.06}, {"member": "N_Ge–O_i", "note": "Its own record has further notes.", "DD-r²SCAN": 0.13, "HISS": 0.24, "r²SCAN": 0.04}, {"member": "N_Ge–Si_Ge", "note": "Its own record has further notes. It's outside the gap in DD-r²SCAN and r²SCAN.", "DD-r²SCAN": -0.01, "HISS": 0.11, "r²SCAN": -0.09}, {"member": "N_Ge–Sn_Ge", "HISS": 0.59, "r²SCAN": 0.11}]}, {"quantity": "the mean of the two charges' relaxation energies, in eV", "methods_and_checks": ["DFT, in supercells of 120 to 224 sites, with the screened hybrid HSE06, r²SCAN with 1/ε∞ of exact exchange (DD-r²SCAN), the middle-range hybrid HISS and plain r²SCAN. Each has its own band edges and its own curves, along the line between the two charges' minima. A small v is a vacancy. These missed their lab check: 20 in HSE06, mostly in GaN, were too large by 0.17 eV on average (53% of their mean), as an offset and not a factor, though changes within a host were good to 28%."], "members": [{"member": "N_Ge"}, {"member": "N_Ge–O_i", "note": "Its own record has further notes."}, {"member": "N_Ge–Si_Ge", "note": "Its own record has further notes.", "DD-r²SCAN": 0.24, "HISS": 0.38, "r²SCAN": 0.18}, {"member": "N_Ge–Sn_Ge"}]}, {"quantity": "the classical barrier to capturing an electron, in eV, where the level is in the gap and the curves give one under 2.5", "methods_and_checks": ["DFT, in supercells of 120 to 224 sites, with the screened hybrid HSE06, r²SCAN with 1/ε∞ of exact exchange (DD-r²SCAN), the middle-range hybrid HISS and plain r²SCAN. Each has its own band edges and its own curves, along the line between the two charges' minima. A small v is a vacancy. These missed their lab check: half of 16 in HSE06 were 0.12 to 2.3 eV where the measured activation energy is under 0.09, so a high one doesn't show that the real capture is slow."], "members": [{"member": "N_Ge", "note": "HSE06's, DD-r²SCAN's and r²SCAN's rest on an extended curve."}, {"member": "N_Ge–O_i", "note": "Its own record has further notes. HSE06's is not found, as the level stops moving. In HSE06 the carrier moves to other atoms on the way to the conduction band, and the curves follow it."}, {"member": "N_Ge–Si_Ge", "note": "Its own record has further notes. HSE06's is not found, as the level stops moving. In HSE06 the carrier moves to other atoms on the way to the conduction band, and the curves follow it."}, {"member": "N_Ge–Sn_Ge", "note": "HSE06's, DD-r²SCAN's, HISS's and r²SCAN's rest on an extended curve."}]}, {"quantity": "the classical barrier to capturing a hole, in eV, where the level is in the gap and the curves give one under 2.5", "methods_and_checks": ["DFT, in supercells of 120 to 224 sites, with the screened hybrid HSE06, r²SCAN with 1/ε∞ of exact exchange (DD-r²SCAN), the middle-range hybrid HISS and plain r²SCAN. Each has its own band edges and its own curves, along the line between the two charges' minima. A small v is a vacancy. These missed their lab check: half of 16 in HSE06 were 0.12 to 2.3 eV where the measured activation energy is under 0.09, so a high one doesn't show that the real capture is slow."], "members": [{"member": "N_Ge", "r²SCAN": 0.01}, {"member": "N_Ge–O_i", "note": "Its own record has further notes.", "DD-r²SCAN": 0.08, "HISS": 0.06, "r²SCAN": 0.09}, {"member": "N_Ge–Si_Ge", "note": "Its own record has further notes.", "HISS": 0.11}, {"member": "N_Ge–Sn_Ge", "r²SCAN": 0.05}]}]}